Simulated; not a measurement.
{"material": "amorphous Hf₀.₉Y₀.₁O₁.₉₅ on monolayer WS₂", "family": "amorphous insulators on monolayer channels", "design": {"channel": "WS2", "host": "Hf", "guest": "Y", "share": 0.1, "nitrogen": 0}, "what": "one cell of amorphous Hf₀.₉Y₀.₁O₁.₉₅", "formula": "Hf32Y4O70", "method": "Quenched from the melt with the learned potential PET-MAD, which also gave the vibrations, and relaxed with its cell in r²SCAN (our DFT code). The gap with vibrations is from one snapshot, so its difference from the gap at rest is noisy. A gap is at Γ. It passes over one filled level for every 20 anions, and up to as many empty ones that are spread over fewer than ten atoms. The optical permittivity is from r²SCAN in VASP.", "check_against_measurements": {"summary": "This method failed its check, against 20 barriers for holes by photoemission on MoS₂ and WS₂ of one or more layers. A change of insulator was 1.31 eV off (root mean square), where 0.5 was allowed and predicting no change gives 1.28. The values were 1.0 eV off, and the worst, one each of TiO₂ and ZnO, 2.5 eV. Three changes of channel on silica were 0.95 eV off, against 0.57. Six conduction edges by internal photoemission were from 0.4 eV too low to 1.4 eV too high. These figures are from before hydrogen was tethered to the anions in the melt. The channel's gap, which the barrier for electrons subtracts, is unchecked, as are the density, the permittivity and the bonds.", "properties": {}}, "caveats": ["By our own rule, a cell is partly crystallised if its cations' strongest Bragg peak is over half a perfect crystal's. Glassy ones have 0.15 to 0.4 of it, and some lie between.", "The hybrid's gaps of these glasses can miss those of real films by about 2 eV either way. Silica's is 9.9 eV against a measured 8.9 (Afanas'ev and Stesmans, 2000)."], "quench_ps": 13.8, "partly_crystallised": false, "density_g_cm3": 8.332, "optical_permittivity_zz": 3.951, "gap_ev": {"r2scan": 4.559, "hse06": 5.636, "dielectric_dependent_pbe0": 6.42, "dielectric_dependent_pbe0_with_vibrations": 6.228}, "cations": {"Hf": {"anions_around": 6.25, "median_bond_angstrom": 2.108}, "Y": {"anions_around": 7.25, "median_bond_angstrom": 2.301}}, "largest_force_left_ev_angstrom": 0.036, "structure_from_learned_potential": {"lattice_angstrom": [[11.3, 0.0, 0.0], [0.0, 11.3, 0.0], [0.0, 0.0, 11.3]], "sites_fractional": [["O", 0.6788, 0.9626, 0.1281], ["Y", 0.6226, 0.0797, 0.9625], ["O", 0.1694, 0.4604, 0.7945], ["O", 0.5165, 0.5615, 0.8279], ["Hf", 0.8188, 0.6389, 0.7838], ["Hf", 0.072, 0.4836, 0.2157], ["Hf", 0.9909, 0.542, 0.4922], ["Hf", 0.1108, 0.5797, 0.9355], ["Hf", 0.1735, 0.0536, 0.6733], ["Hf", 0.5122, 0.8495, 0.454], ["O", 0.462, 0.0476, 0.081], ["O", 0.1478, 0.4366, 0.5354], ["O", 0.7286, 0.54, 0.2274], ["O", 0.2325, 0.1528, 0.535], ["O", 0.8093, 0.1058, 0.9857], ["O", 0.7233, 0.4261, 0.015], ["O", 0.1643, 0.4361, 0.0227], ["Hf", 0.4926, 0.9343, 0.7129], ["O", 0.5006, 0.0976, 0.6121], ["O", 0.1079, 0.9073, 0.7682], ["O", 0.9595, 0.9083, 0.0943], ["O", 0.5414, 0.014, 0.3634], ["O", 0.837, 0.72, 0.1623], ["Hf", 0.959, 0.9778, 0.4305], ["O", 0.1467, 0.3232, 0.2551], ["O", 0.6757, 0.2745, 0.6395], ["O", 0.5055, 0.3254, 0.1051], ["O", 0.2491, 0.5424, 0.2164], ["O", 0.4755, 0.7693, 0.6096], ["O", 0.6809, 0.7384, 0.7075], ["O", 0.9546, 0.1784, 0.147], ["O", 0.163, 0.6857, 0.778], ["Hf", 0.5483, 0.4103, 0.9612], ["Hf", 0.5223, 0.9327, 0.1971], ["Hf", 0.1411, 0.2845, 0.4323], ["O", 0.4683, 0.5633, 0.0507], ["O", 0.0112, 0.6171, 0.3273], ["O", 0.825, 0.0702, 0.3366], ["O", 0.2247, 0.1611, 0.8234], ["Hf", 0.8494, 0.0286, 0.1414], ["O", 0.0724, 0.9454, 0.3033], ["Hf", 0.8946, 0.2488, 0.3019], ["O", 0.3176, 0.9529, 0.7379], ["O", 0.1943, 0.7821, 0.227], ["O", 0.6236, 0.2625, 0.8804], ["O", 0.1275, 0.6708, 0.5426], ["O", 0.4068, 0.3427, 0.8607], ["Hf", 0.7413, 0.4209, 0.5519], ["Hf", 0.3282, 0.0831, 0.9639], ["O", 0.0321, 0.1532, 0.6755], ["Y", 0.6272, 0.3756, 0.2526], ["Hf", 0.8299, 0.5705, 0.0695], ["Hf", 0.5394, 0.6931, 0.9542], ["O", 0.1176, 0.9296, 0.5312], ["O", 0.4602, 0.4611, 0.3078], ["Hf", 0.2398, 0.9098, 0.3637], ["Hf", 0.8851, 0.2329, 0.7038], ["O", 0.5312, 0.2526, 0.4195], ["Hf", 0.2552, 0.8287, 0.8569], ["O", 0.3792, 0.5526, 0.5945], ["O", 0.2773, 0.2301, 0.0421], ["Hf", 0.7702, 0.9074, 0.6898], ["Y", 0.6733, 0.1252, 0.4853], ["O", 0.9077, 0.3792, 0.6025], ["O", 0.6359, 0.9263, 0.5662], ["O", 0.7155, 0.6608, 0.9492], ["Hf", 0.2164, 0.5568, 0.6497], ["Hf", 0.7734, 0.6845, 0.3256], ["O", 0.2491, 0.6924, 0.9938], ["O", 0.478, 0.7893, 0.0959], ["Hf", 0.328, 0.6891, 0.1586], ["O", 0.0096, 0.163, 0.4183], ["O", 0.8911, 0.8062, 0.7813], ["Hf", 0.4345, 0.4118, 0.4751], ["Hf", 0.034, 0.7913, 0.6547], ["O", 0.8041, 0.0803, 0.6397], ["Hf", 0.2364, 0.3238, 0.8921], ["Hf", 0.554, 0.6126, 0.6641], ["Hf", 0.3925, 0.1289, 0.4481], ["O", 0.7459, 0.2391, 0.1804], ["O", 0.5846, 0.5061, 0.5168], ["O", 0.7568, 0.3075, 0.4069], ["O", 0.3624, 0.9457, 0.4995], ["Hf", 0.0093, 0.7873, 0.208], ["O", 0.3167, 0.2954, 0.3892], ["O", 0.2406, 0.9385, 0.9882], ["Hf", 0.5151, 0.236, 0.7314], ["O", 0.8992, 0.8708, 0.5649], ["O", 0.8136, 0.5704, 0.4633], ["O", 0.9865, 0.3972, 0.3729], ["O", 0.4412, 0.8041, 0.848], ["Hf", 0.8461, 0.2817, 0.0263], ["O", 0.6264, 0.7746, 0.3405], ["O", 0.306, 0.0571, 0.3061], ["O", 0.4083, 0.3163, 0.6229], ["O", 0.0322, 0.6271, 0.0969], ["O", 0.8913, 0.8275, 0.3441], ["O", 0.9112, 0.2906, 0.8633], ["O", 0.7144, 0.5152, 0.7059], ["Y", 0.3301, 0.3608, 0.1935], ["O", 0.9316, 0.5667, 0.9064], ["O", 0.9255, 0.4159, 0.1304], ["O", 0.4634, 0.0915, 0.8407], ["O", 0.6446, 0.9562, 0.8115], ["O", 0.9471, 0.6223, 0.6556], ["O", 0.3966, 0.8157, 0.3071]]}, "structure_after_r2scan": {"lattice_angstrom": [[11.517, -0.001, 0.187], [-0.001, 11.117, 0.038], [0.187, 0.038, 11.191]], "sites_fractional": [["O", 0.6798, 0.9584, 0.1268], ["Y", 0.6249, 0.0821, 0.9645], ["O", 0.1754, 0.4594, 0.7944], ["O", 0.5172, 0.559, 0.8273], ["Hf", 0.8189, 0.635, 0.7859], ["Hf", 0.0742, 0.4836, 0.2123], ["Hf", 0.991, 0.5469, 0.4917], ["Hf", 0.1083, 0.5803, 0.9343], ["Hf", 0.1732, 0.0554, 0.6821], ["Hf", 0.503, 0.8505, 0.4551], ["O", 0.4642, 0.0412, 0.0832], ["O", 0.142, 0.4379, 0.5365], ["O", 0.7248, 0.5437, 0.2327], ["O", 0.2307, 0.1564, 0.5396], ["O", 0.8099, 0.1037, 0.983], ["O", 0.7202, 0.4202, 0.0244], ["O", 0.1564, 0.4343, 0.0242], ["Hf", 0.4952, 0.9343, 0.7187], ["O", 0.4996, 0.0949, 0.6092], ["O", 0.109, 0.9077, 0.7795], ["O", 0.964, 0.912, 0.095], ["O", 0.5347, 0.0157, 0.363], ["O", 0.8415, 0.7198, 0.1638], ["Hf", 0.9515, 0.9804, 0.4397], ["O", 0.1497, 0.3209, 0.2552], ["O", 0.6777, 0.267, 0.6316], ["O", 0.5073, 0.3145, 0.103], ["O", 0.248, 0.5413, 0.218], ["O", 0.4762, 0.7692, 0.6146], ["O", 0.6804, 0.7364, 0.7089], ["O", 0.9552, 0.1778, 0.1411], ["O", 0.1623, 0.6869, 0.7773], ["Hf", 0.551, 0.4053, 0.9597], ["Hf", 0.5267, 0.925, 0.1991], ["Hf", 0.1401, 0.2846, 0.4333], ["O", 0.4667, 0.5562, 0.0503], ["O", 0.0163, 0.6234, 0.3267], ["O", 0.8275, 0.0735, 0.3354], ["O", 0.2283, 0.1612, 0.8296], ["Hf", 0.8467, 0.0267, 0.142], ["O", 0.0704, 0.9428, 0.3148], ["Hf", 0.8991, 0.2519, 0.2985], ["O", 0.3202, 0.954, 0.7401], ["O", 0.1949, 0.7881, 0.2254], ["O", 0.6257, 0.2621, 0.8722], ["O", 0.1271, 0.6761, 0.5417], ["O", 0.411, 0.3412, 0.8609], ["Hf", 0.7418, 0.4225, 0.5466], ["Hf", 0.3332, 0.0818, 0.9714], ["O", 0.0338, 0.157, 0.6859], ["Y", 0.6288, 0.3715, 0.2453], ["Hf", 0.8265, 0.5691, 0.0732], ["Hf", 0.5392, 0.6894, 0.9551], ["O", 0.1104, 0.9351, 0.5431], ["O", 0.4641, 0.4667, 0.3019], ["Hf", 0.2362, 0.9127, 0.367], ["Hf", 0.8838, 0.2302, 0.6944], ["O", 0.5314, 0.2552, 0.4109], ["Hf", 0.2561, 0.8284, 0.8597], ["O", 0.3768, 0.5545, 0.5911], ["O", 0.282, 0.2323, 0.0469], ["Hf", 0.7682, 0.9019, 0.68], ["Y", 0.6716, 0.1244, 0.4744], ["O", 0.9045, 0.3782, 0.5947], ["O", 0.6352, 0.923, 0.5612], ["O", 0.7122, 0.6554, 0.953], ["Hf", 0.2144, 0.558, 0.6453], ["Hf", 0.7675, 0.6918, 0.3264], ["O", 0.2506, 0.6868, 0.9919], ["O", 0.4776, 0.7844, 0.0978], ["Hf", 0.3245, 0.6906, 0.1594], ["O", 0.0067, 0.1664, 0.4203], ["O", 0.8849, 0.8069, 0.7824], ["Hf", 0.4366, 0.4178, 0.4706], ["Hf", 0.0351, 0.7935, 0.6619], ["O", 0.8208, 0.0712, 0.6083], ["Hf", 0.2422, 0.3249, 0.8955], ["Hf", 0.5563, 0.6119, 0.6637], ["Hf", 0.3913, 0.1333, 0.4516], ["O", 0.747, 0.2286, 0.1777], ["O", 0.5869, 0.5073, 0.5146], ["O", 0.7578, 0.3123, 0.3986], ["O", 0.3556, 0.9455, 0.5016], ["Hf", 0.011, 0.7912, 0.2115], ["O", 0.3166, 0.303, 0.3931], ["O", 0.2442, 0.9366, 0.9945], ["Hf", 0.517, 0.2341, 0.728], ["O", 0.9004, 0.8512, 0.5617], ["O", 0.8162, 0.5786, 0.465], ["O", 0.9899, 0.4004, 0.3715], ["O", 0.4434, 0.806, 0.8536], ["Hf", 0.8482, 0.2795, 0.0245], ["O", 0.6194, 0.7814, 0.3332], ["O", 0.3006, 0.0642, 0.3114], ["O", 0.4135, 0.3136, 0.6184], ["O", 0.037, 0.6314, 0.0964], ["O", 0.8801, 0.8387, 0.339], ["O", 0.895, 0.2953, 0.8532], ["O", 0.7143, 0.513, 0.7048], ["Y", 0.3341, 0.3604, 0.1963], ["O", 0.9301, 0.5671, 0.9101], ["O", 0.9227, 0.4149, 0.1362], ["O", 0.4661, 0.0896, 0.8435], ["O", 0.65, 0.9654, 0.8049], ["O", 0.9518, 0.617, 0.6623], ["O", 0.3915, 0.8134, 0.3112]]}, "run_times": ["r²SCAN and HSE06 on the channel in our DFT code, 2 runs (3 to 12 atoms): 22 to 28 s each on 16 vCPUs (AMD EPYC, Intel Xeon).", "melt, quench and vibrations of the glass with PET-MAD, 6 runs (106 atoms): 2,317 to 2,906 s each on 4 vCPUs (AMD EPYC).", "r²SCAN relaxation of the glass in our DFT code, 6 runs (106 atoms): 122 to 735 s each on 16 vCPUs (AMD EPYC, Intel Xeon).", "levels of the glass in our DFT code, once with HSE06 and twice with dielectric-dependent PBE0, 6 runs (106 atoms): 489 to 1,132 s each on 16 vCPUs (AMD EPYC, Intel Xeon).", "melt and quench of the film with PET-MAD, 16 runs (124 atoms): 1,619 to 2,189 s each on 4 vCPUs (AMD EPYC).", "relaxation of the sheet on the film with PET-MAD and D3, 16 runs (160 atoms): 513 to 667 s each on 4 vCPUs (AMD EPYC).", "r²SCAN+rVV10 relaxation of the stack in our DFT code, 16 runs (160 atoms): 81 to 304 s each on 16 vCPUs (AMD EPYC, Intel Xeon)."]}